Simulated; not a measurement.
{"formula": "ZrTi5Al3", "space_group": "P6_3/mcm", "property": "Bader charges", "method": {"name": "r²SCAN, with Bader's analysis of the density", "program": "our DFT code", "known_error": "In our tests on over 100 crystals, our DFT code's and VASP's mean charges of an element differed by 0.01 e in the median, and by about 0.3 e at most, in perchlorates, where our DFT code's match a calculation with all the electrons."}, "notes": ["Sites are numbered by element in the order of the structure's list, and are given only where an element's atoms differ by 0.05 e or more.", "A Bader charge is not an oxidation state: in a salt it's usually smaller, and in an alloy it also counts how the atoms share the space.", "Our own script averages the atoms' charges, and gives any maximum of the density on a bond between two like atoms of a non-metal or metalloid to those atoms.", "Electrons between the atoms, as in an electride, count as an atom's unless the density has a maximum there."], "caution": "The crystal's structure or ground state is in some doubt; see the notes after the results.", "values": {"mean_charges_e": {"Zr": 0.66, "Ti": 0.69, "Al": -1.37}, "charges_of_unlike_sites_e": {"Ti1": 0.75, "Ti2": 0.65}, "mean_basin_volumes_Å3": {"Zr": 17.1, "Ti": 14.0, "Al": 22.7}}, "structure": {"cell": {"a": 7.973, "c": 5.638}, "sites": [["Zr", "2b", 0, 0, 0], ["Ti", "4d", "1/3", "2/3", 0], ["Ti", "6g", 0.3378, 0, 0.25], ["Al", "6g", 0.6644, 0, 0.25]], "relaxed_in": "r²SCAN", "starting_structure": "a calculated one from the Alexandria database"}, "ground_state": {"method": "r²SCAN", "program": "our DFT code", "energy_above_hull_meV_per_atom": 34, "magnetic_order": "antiferromagnetic"}, "notes_on_the_results": {"notes": ["The remaining notes are on the crystal's structure and ground state.", "DFT often gives a metal weak moments that the real one lacks, so this one's may not be real."]}, "run_times": {"this_property": ["Our DFT code, r²SCAN single point with Bader charges (18 atoms, 441 k-points, spin-polarised): 78 s on 16 vCPUs (AMD EPYC)."]}}